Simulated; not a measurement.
{"formula": "LiInSnCl6", "space_group": "P-31c", "property": "Bader charges", "method": {"name": "r²SCAN+rVV10, with Bader's analysis of the density", "program": "our DFT code", "known_error": "In our tests on over 100 crystals, our DFT code's and VASP's mean charges of an element differed by 0.01 e in the median, and by about 0.3 e at most, in perchlorates, where our DFT code's match a calculation with all the electrons."}, "notes": ["A Bader charge is not an oxidation state: in a salt it's usually smaller, and in an alloy it also counts how the atoms share the space.", "Our own script averages the atoms' charges, and gives any maximum of the density on a bond between two like atoms of a non-metal or metalloid to those atoms.", "The values leave out spin–orbit coupling.", "The remaining notes are on the crystal's structure and ground state.", "The gap of a halide in r²SCAN+rVV10 is typically 25 to 35% too narrow, by our tests."], "structure": {"cell": {"a": 6.501, "c": 12.195}, "sites": [["Li", "2c", "1/3", "2/3", 0.25], ["In", "2d", "2/3", "1/3", 0.25], ["Sn", "2b", 0, 0, 0], ["Cl", "12i", 0.0014, 0.3601, 0.6323]], "relaxed_in": "r²SCAN+rVV10", "starting_structure": "a calculated one from the Alexandria database"}, "values": {"mean_charges_e": {"Li": 0.91, "In": 1.75, "Sn": 1.4, "Cl": -0.68}, "mean_basin_volumes_Å3": {"Li": 3.6, "In": 13.6, "Sn": 22.3, "Cl": 30.5}}, "ground_state": {"method": "r²SCAN+rVV10", "program": "our DFT code", "energy_above_hull_meV_per_atom": 23, "magnetic_order": "none"}, "run_times": {"this_property": ["Our DFT code, r²SCAN+rVV10 single point with Bader charges (18 atoms, 108 k-points): 15 s on 16 vCPUs (Intel Xeon)."]}}